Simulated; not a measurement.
{"formula": "C26H22CuN4O10", "space_group": "P-1", "property": "effective masses", "method": {"name": "r²SCAN+rVV10 without spin–orbit coupling or phonons, as the bare bands' conductivity masses, averaged over each edge's carriers at 300 K", "program": "The DFT code and BoltzTraP2 26.3.1", "known_error": "We have no test on magnets or on bands as narrow as its electrons' and holes', whose masses depend strongly on the functional, and whose real carriers often hop as small polarons."}, "notes": ["A carrier's mass is the harmonic mean over directions.", "The distance to the next band is the least at one k-point, among the states within 0.1 eV of the edge.", "A density-of-states mass is that of one band with both spins which would hold as many carriers.", "The moments are held in their order, which a real crystal may have lost at 300 K. Another order, even of nearly the same energy, can halve or double a heavy mass.", "Values are capped at 50 mₑ. A heavier mass is only rough, and the interpolation's noise can make it far too light.", "Coordinates of k are in the reciprocal axes of the conventional cell.", "The remaining notes are on the crystal's structure and ground state.", "Without a U, the gap in r²SCAN+rVV10 of a compound with moments on an open d shell can be several times too narrow.", "r²SCAN+rVV10 can choose the wrong magnetic order, or give one to a crystal that really has none."], "caution": "Some of these results are doubtful; see the notes after them.", "values": {"electron_mass_mₑ": 31, "electron_masses_by_direction_mₑ": {"along a": 12, "at 6° from the normal to the ac plane": "over 50", "normal to the ab plane": "over 50"}, "electron_density_of_states_mass_mₑ": 12, "effective_density_of_conduction_states_at_300_K_per_cm3": 1e+21, "conduction_bottom_at": "zone-boundary point k = (0.5, 0, 0)", "distance_to_the_next_conduction_band_of_its_spin_eV": 0.09, "distance_to_the_conduction_bottom_of_the_other_spin_eV": 0.0, "hole_mass_mₑ": 32, "hole_masses_by_direction_mₑ": {"at 2° from a": 13, "at 5° from the normal to the ac plane": "over 50", "normal to the ab plane": "over 50"}, "hole_density_of_states_mass_mₑ": 6.8, "effective_density_of_valence_states_at_300_K_per_cm3": 4.5e+20, "valence_top_at": "Γ", "distance_to_the_next_valence_band_of_its_spin_eV": 1.09, "distance_to_the_valence_top_of_the_other_spin_eV": 0.28}, "structure": {"cell": {"a": 6.582, "b": 7.53, "c": 12.65, "alpha": 83.82, "beta": 79.23, "gamma": 81.84}, "sites": [["N", "2i", 0.1886, 0.8193, 0.0782], ["N", "2i", 0.3911, 0.3126, 0.5594], ["H", "2i", 0.0457, 0.2443, 0.7959], ["H", "2i", 0.0804, 0.252, 0.1048], ["H", "2i", 0.0794, 0.1677, 0.5089], ["H", "2i", 0.0937, 0.0081, 0.3435], ["H", "2i", 0.1452, 0.3975, 0.9108], ["H", "2i", 0.186, 0.5338, 0.3008], ["H", "2i", 0.2252, 0.4885, 0.0163], ["H", "2i", 0.2929, 0.7184, 0.6057], ["H", "2i", 0.4172, -0.0175, 0.2075], ["H", "2i", 0.4431, 0.8683, 0.9614], ["H", "2i", 0.4326, 0.5186, 0.7784], ["Cu", "1a", 0, 0, 0], ["C", "2i", 0.1182, 0.7267, 0.1716], ["C", "2i", 0.2293, 0.8651, 0.7958], ["C", "2i", 0.219, 0.1531, 0.4482], ["C", "2i", 0.2284, 0.0651, 0.3563], ["C", "2i", 0.2492, 0.6028, 0.2248], ["C", "2i", 0.2454, 0.3676, 0.9723], ["C", "2i", 0.3914, 0.7893, 0.0354], ["C", "2i", 0.3954, 0.2246, 0.4614], ["C", "2i", 0.418, 0.8696, 0.708], ["C", "2i", 0.4097, 0.0513, 0.2792], ["C", "2i", 0.4245, 0.7826, 0.6155], ["C", "2i", 0.4592, 0.5728, 0.1805], ["C", "2i", 0.4681, 0.3345, 0.9173], ["O", "2i", 0.116, 0.7452, 0.7966], ["O", "2i", 0.1936, 0.2174, 0.0438], ["O", "2i", 0.2053, 0.9836, 0.8631], ["O", "2i", 0.2233, 0.3419, 0.62], ["O", "2i", 0.4444, 0.6474, 0.4237]], "relaxed_in": "r²SCAN+rVV10", "starting_structure": "a measured one from the Crystallography Open Database"}, "ground_state": {"method": "r²SCAN+rVV10", "program": "dft", "energy_above_hull_meV_per_atom": 327, "magnetic_order": "ferromagnetic", "kind_of_order_is_decided_in_this_method": false}, "notes_on_the_results": {"notes": ["Electrons, whose edge lies at the zone-boundary point k = (0.5, 0, 0): 11.6 mₑ along a, 100 at 6° from the normal to the ac plane and 960 normal to the ab plane, with a harmonic mean of 30.8. Their density-of-states mass, that of one band with both spins which would hold as many carriers as all their valleys do, is 11.8 mₑ. At the edge's own wavevector, the next band of its spin lies 0.21 eV higher. Among the states within 0.1 eV of the edge, that vertical distance falls to about 0.09 eV. The other spin's edge lies at about the same level.", "Holes, whose edge lies at Γ: 13.0 mₑ at 2° from a, 56 at 5° from the normal to the ac plane and 2800 normal to the ab plane, with a harmonic mean of 31.6. Their density-of-states mass, that of one band with both spins which would hold as many carriers as all their valleys do, is 6.85 mₑ. At the edge's own wavevector, the next band of its spin lies 1.14 eV lower. Among the states within 0.1 eV of the edge, that vertical distance falls to about 1.09 eV. The other spin's edge lies about 0.28 eV lower.", "The gap of these bands, 1.40 eV, is well under HSE06's, 3.20, but HSE06 can overstate the gaps of such compounds, so either may be the nearer.", "The remaining notes are on the crystal's structure and ground state.", "The magnetic order is undecided, since the lowest states are too close to rank with confidence."]}, "run_times": {"this_property": ["r²SCAN+rVV10 single point with band energies, 4 runs (63 atoms, 72 k-points, spin-polarised): from 73 s (bands at 47 k-points) to 3.8 min (bands at 320 k-points) on 16 vCPUs (AMD EPYC), summing to 9.7 min.", "BoltzTraP2, band interpolation and Boltzmann transport (63 atoms, 7 bands, 62 irreducible k-points): 3 s on 4 vCPUs (AMD EPYC).", "Together these used 2.6 vCPU-hours."]}}